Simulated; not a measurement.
{"formula": "AlAsO3", "space_group": "R-3", "property": "Seebeck coefficient against doping and temperature", "of": {"carriers": "electrons"}, "method": {"name": "Boltzmann equation at a constant relaxation time, on HSE06's bands with spin–orbit coupling, as our own script fitted them to its levels and r²SCAN's", "program": "The DFT code and BoltzTraP2 26.3.1", "known_error": "In our only tests with gaps over 1 eV in r²SCAN, on three oxides and TiCoSb, whose gaps reach 2.2 eV, it fell short of all 14 measured coefficients, typically by a third."}, "notes": ["BoltzTraP2 interpolated the bands from 256 k-points that symmetry leaves distinct, and misses further points near the edges by about 1 meV.", "Each mass is that of one parabolic band with as many electrons and the same conductivity or Seebeck coefficient.", "The values without an axis are for grains of all orientations side by side.", "While one sign of carrier conducts, the coefficient depends on how the relaxation time changes with energy, and not on its length. The second set of values has scattering in proportion to the density of states, which in doped crystals missed measurements by more, nearly always falling short, and sometimes had the wrong sign.", "Doping only moves the Fermi level in the static crystal's bands, which is crude at 10²¹ per cm³. Phonon drag and polarons are left out, and whether the crystal can be so doped or so heated isn't calculated.", "The remaining notes are on the crystal's structure and ground state.", "The gap in r²SCAN+rVV10 is typically 20 to 30% too narrow, by our tests."], "caution": "Some of these results are doubtful; see the notes after them.", "values": {"net_doping_per_cm3": [1e+18, 1e+19, 1e+20, 1e+21], "seebeck_coefficient_microvolt_per_K": {"300 K": [-686, -488, -291, -104], "600 K": [-751, -552, -354, -158], "900 K": [-784, -586, -388, -190]}, "seebeck_coefficient_with_scattering_by_density_of_states_microvolt_per_K": {"300 K": [-663, -465, -271, -97], "600 K": [-737, -539, -342, -149], "900 K": [-773, -575, -376, -180]}, "seebeck_coefficient_by_axis_microvolt_per_K": {"a": {"300 K": [-687, -489, -292, -104], "600 K": [-750, -552, -354, -157], "900 K": [-782, -584, -386, -187]}, "c": {"300 K": [-684, -485, -288, -105], "600 K": [-753, -554, -356, -163], "900 K": [-792, -593, -395, -199]}}, "conductivity_over_relaxation_time_1e18_per_ohm_m_s": {"300 K": [0.02, 0.2, 1.9, 19], "600 K": [0.018, 0.18, 1.8, 18], "900 K": [0.017, 0.17, 1.7, 17]}, "conductivity_over_relaxation_time_by_axis_1e18_per_ohm_m_s": {"a": {"300 K": [0.024, 0.24, 2.4, 23], "600 K": [0.023, 0.23, 2.3, 22], "900 K": [0.021, 0.21, 2.1, 20]}, "c": {"300 K": [0.011, 0.11, 1.1, 10], "600 K": [0.01, 0.1, 1.0, 10], "900 K": [0.01, 0.1, 1.0, 9.8]}}, "fermi_level_above_the_conduction_band_bottom_eV": {"300 K": [-0.15, -0.09, -0.02, 0.07], "600 K": [-0.34, -0.22, -0.1, 0.05], "900 K": [-0.55, -0.37, -0.19, 0.02]}, "conductivity_mass_in_electron_masses": {"300 K": [1.4, 1.4, 1.4, 1.5], "600 K": [1.5, 1.5, 1.5, 1.6], "900 K": [1.6, 1.6, 1.6, 1.7]}, "seebeck_mass_in_electron_masses": {"300 K": [4.5, 4.5, 4.4, 3.8], "600 K": [3.7, 3.7, 3.6, 3.3], "900 K": [3.2, 3.2, 3.1, 2.9]}, "highest_power_factor_over_relaxation_time_1e10_W_per_m_K2_s": {"300 K": 24, "600 K": 45, "900 K": 61}, "doping_at_that_power_factor_per_cm3": {"300 K": 4e+20, "600 K": 9e+20, "900 K": 1e+21}, "seebeck_coefficient_at_that_power_factor_microvolt_per_K": {"300 K": -166, "600 K": -171, "900 K": -190}, "gap_of_these_bands_eV": 5.11}, "structure": {"cell": {"a": 4.748, "c": 18.953}, "sites": [["Al", "6c", 0, 0, 0.1668], ["As", "6c", 0, 0, 0.4013], ["O", "18f", 0.0004, 0.3375, 0.5548]], "relaxed_in": "r²SCAN+rVV10", "starting_structure": "a calculated one from the Alexandria database"}, "ground_state": {"method": "r²SCAN+rVV10", "program": "dft", "energy_above_hull_meV_per_atom": 1, "magnetic_order": "none"}, "notes_on_the_results": {"notes": ["The bands are r²SCAN's, corrected by a fit to HSE06's own levels at 48 k-points. Near the edges the fit misses a point that is left out of it by about 1 meV, on average.", "The bands have a gap of 5.11 eV, against a gap of 4.29 eV in r²SCAN with spin–orbit coupling.", "Within 0.3 eV of their bottom, the conduction bands have minima at a point near k = (0.32, 0.25, 0.42) (6 valleys). Here k is in the reciprocal axes of the conventional cell. Valleys with a barrier of under 15 meV between them count as one.", "The highest power factor is sought among the dopings of 10¹⁷ to 10²¹ per cm³ that give the coefficient the carriers' own sign, and leave the Fermi level within 0.5 eV of the gap. At 900 K it is still rising at one of those limits."]}, "run_times": {"this_property": ["r²SCAN single point, 2 runs (10 atoms): 5 s (81 k-points) and 9 s (320 k-points) on 4 vCPUs (AMD EPYC).", "r²SCAN single point with band energies, 3 runs (10 atoms, 81 k-points): from 7 s (bands at 33 k-points) to 11 s (bands at 99 k-points) on 4 vCPUs (AMD EPYC), summing to 25 s.", "r²SCAN+SOC single point with band energies, 4 runs (10 atoms, 81 k-points): from 7 s (bands at 9 k-points) to 17 s (bands at 125 k-points) on 16 vCPUs (AMD EPYC), summing to 47 s.", "Gaussian-process model of a hybrid's correction to the bands, 3 runs: 1 s each on 4 vCPUs (Intel Xeon), summing to 3 s.", "HSE06+SOC single point with band energies, 2 runs (10 atoms, 49 k-points, light settings): 55 s (bands at 17 k-points) and 56 s (bands at 22 k-points) on 16 vCPUs (AMD EPYC).", "BoltzTraP2, band interpolation and Boltzmann transport (10 atoms, 5 bands, 256 irreducible k-points): 4 s on 4 vCPUs (Intel Xeon).", "BoltzTraP2, band interpolation and search for valleys (10 atoms, 5 bands, 256 irreducible k-points): 2 s on 4 vCPUs (Intel Xeon).", "Together these used 45 vCPU-minutes."]}}